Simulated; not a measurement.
{"formula": "Rb2Li2PuSe4", "space_group": "C2/m", "property": "band gap", "method": {"name": "HSE06, without phonons or spin–orbit coupling", "program": "dft", "known_error": "We have no test on such magnets, and in our tests on four magnetic dioxides of actinides HSE06 missed the measured gap by 0.3 eV on average."}, "notes": ["Whether the gap is direct is judged in the zone of the magnetic cell, which is twice as large as the crystal's primitive cell and folds its bands.", "Spin–orbit coupling, which is left out, splits a partly filled f shell, and may change this gap markedly.", "The remaining notes are on the crystal's structure and ground state.", "A partly filled 5f shell has several states in r²SCAN, and a calculation can end in one that is up to 0.1 eV per atom above the lowest, with another gap and another ranking of the magnetic orders.", "r²SCAN puts the filled 5f levels of plutonium too high and the empty ones too low, so the real gap may be much wider than r²SCAN's.", "r²SCAN+rVV10 can choose the wrong magnetic order, or give one to a crystal that really has none."], "caution": "The crystal's structure or ground state is in some doubt; see the notes after the results.", "values": {"band_gap_eV": 1.41, "gap_type": "indirect", "least_direct_gap_eV": 1.65, "band_gap_with_spin_orbit_eV": null}, "structure": {"cell": {"a": 15.385, "b": 4.262, "c": 7.874, "beta": 109.5}, "sites": [["Rb", "4i", 0.1379, 0, 0.5624], ["Li", "4i", 0.3175, 0, 0.0089], ["Pu", "2a", 0, 0, 0], ["Se", "4i", 0.1937, 0, 0.1678], ["Se", "4i", 0.4833, 0, 0.229]], "relaxed_in": "r²SCAN+rVV10", "starting_structure": "a calculated one from the Alexandria database"}, "ground_state": {"method": "r²SCAN+rVV10", "program": "dft", "energy_above_hull_meV_per_atom": 0, "band_gap_eV": 0.54, "band_gap_with_spin_orbit_eV": 0.38, "magnetic_order": "antiferromagnetic", "kind_of_order_is_decided_in_this_method": false}, "notes_on_the_results": {"notes": ["HSE06 with spin–orbit coupling isn't set up here for magnets. The change that the coupling makes in r²SCAN+rVV10 would leave a gap of 1.25 eV, but what it does to this partly filled shell there needn't hold in HSE06.", "The remaining notes are on the crystal's structure and ground state.", "The ground state's moments on plutonium are the spins alone, without the orbital moments that spin–orbit coupling brings. The real moments on plutonium, and their order, may be quite different, or they may vanish.", "The magnetic order is undecided, since the lowest states are too close to rank with confidence.", "The magnetic order is in doubt, since the runs that ranked the orders may have filled the orbitals differently."]}, "run_times": {"this_property": ["HSE06 single point with band energies (18 atoms, 25 k-points, bands at 7 k-points, spin-polarised): 22 min on 16 vCPUs (AMD EPYC).", "PBEsol+U single point, 2 runs (18 atoms, 12 k-points, spin-polarised): 15 to 44 s each on 4 vCPUs (AMD EPYC).", "PBEsol+U search for the lowest filling of the orbitals (18 atoms, 12 k-points, spin-polarised, light settings): 3.5 min on 4 vCPUs (AMD EPYC).", "HSE06 single point with band energies, with its SCF unconverged, 2 runs (18 atoms, 25 k-points, bands at 7 k-points, spin-polarised): 1.8 to 4.1 min each on 32 vCPUs.", "Together these used 9.3 vCPU-hours."]}}